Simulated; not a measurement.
{"step": "CHCCHC* → CCHCC* + H*", "face": "RuAl(110)", "about": "Part of a network of reactions for the thermal atomic layer deposition of RuAl on itself. The slab was cut from the crystal at rev-vdW-DF2's lattice (a = 2.993 Å), and is 6.3 Å thick, with its lowest 50% of atoms held and Al and Ru outermost. In rev-vdW-DF2 its surface energy is 42% above that of the lowest face that was tried, (100), at chemical potentials midway between those of the film's equilibria with its two neighbouring solids. In rev-vdW-DF2's tests of this slab with Cl, CO and an adatom, a finer k-mesh than the energies' moved an energy of adsorption by up to 0.007 eV (0.4%), a wider cell (where the site was the same) by 0.01 eV (0.6%), and more held layers by 0.05 eV (2.7%), where the percentages are of those energies' mean size. The clean slab has no moment in rev-vdW-DF2, but r²SCAN+rVV10 has a magnetic state that is 1 meV an atom lower, which isn't used.", "method": "Plane-wave PAW DFT in our DFT code. rev-vdW-DF2 made the structures and vibrations, from starts that learned potentials proposed, and r²SCAN+rVV10, optB88-vdW and RPBE are single points on those structures. optB88-vdW is close kin to rev-vdW-DF2, so their agreement shows little, and RPBE has no dispersion, so it binds large fragments too weakly. A star marks what is adsorbed. Each fragment is alone in its cell on a clean face, where a film that grows is crowded and rough. Energies are electronic, with no zero-point energy unless they say so. The slab is Al32Ru32, with its lowest 32 atoms held, in a cell of 1.01 nm² by 22.5 Å, with a dipole correction. Its k-mesh is 2×2 shifted for structures and 3×3 for energies, which are extrapolated from a Gaussian smearing of 0.2 eV. Each energy had a search for lower electronic states. rev-vdW-DF2's also tested for a magnet, and the other methods have spin only where it found one. Wavenumbers are with the slab held still, so by the reduced mass the stretch of a bond to one of its atoms is too low, by up to about half where that atom is much the lighter. Reactants and products are each at their lowest found, and apart, from runs that aren't among those timed here. Atoms count as bonded within 1.22 times the sum of their covalent radii plus 0.1 Å, and hollows of different stacking aren't told apart.", "search": "The learned potential PET-MAD began 18 scans and 40 guesses with the bonds half made, and refined the lowest, which it also tried at 24 other places. Another learned potential climbed from 32 copies of the lowest tops. DFT tried 3 of the lowest paths, and a lower one may exist. Moves between sites and conformers are taken to be faster than the step. One calculator jumped between all these structures, which is the likely cause of any warning on its trajectory's energy.", "known_errors": ["Against 15 barriers of small molecules on Ru, Rh, Ir and NiAl, derived from measurements (three are those of functionals that match molecular beams, one of them RPBE), the mean absolute error was 0.41 eV (46% of the mean size) in rev-vdW-DF2, 0.50 (55%) in r²SCAN+rVV10, 0.35 (39%) in optB88-vdW and 0.16 (18%) in RPBE. On average rev-vdW-DF2 put the 7 from the gas 0.56 eV (77%) too low, the 5 splittings on the surface 0.29 eV (31%) too low and the 3 recombinations 0.28 eV (22%) too high. In rev-vdW-DF2, 29 differences between them of over 0.2 eV (0.87 on average) were 58% off, and 86% had the right sign. So rev-vdW-DF2 missed our pass mark (0.2 eV and 25%, with differences under 50% off and 85% right in sign). RPBE met it. Trends between faces are barely tested. No measured case had a halogen, a precursor or a large ligand, or was on Mo or a silicide.", "A random 162 steps were searched again on PET-MAD alone, about three times as hard and from another seed. In rev-vdW-DF2 its top was over 0.1 eV lower (about 14% of a typical barrier) in 24, and that much higher in 11. Only 10 of the lower ones were converged saddles that lead to the products, and those were at most 0.5 eV lower.", "As a test of the program alone, VASP made r²SCAN+rVV10 single points on the same structures for 1099 steps of smaller fragments without spin. Its barriers differed from our DFT code's by a mean 0.004 eV (0.6% of their mean size), and by at most 0.03."], "outcome": "The top is a saddle that was converged on DFT's forces, with a negative curvature along its mode. DFT relaxations from its two sides gave the structures before and after it. Those could stop at 0.05 eV/Å, so either may be a shelf and no true minimum.", "top_above_the_reactants_eV": {"rev-vdW-DF2": 0.74, "r²SCAN+rVV10": 0.71, "optB88-vdW": 0.8, "RPBE": 0.85, "range": "0.14 eV, 18% of their mean size (0.09 eV without RPBE)"}, "reaction_energy_eV": {"rev-vdW-DF2": 0.03, "r²SCAN+rVV10": -0.09, "optB88-vdW": 0.05, "RPBE": 0.08, "range": "0.17 eV, of values near zero (0.14 eV without RPBE)", "signs": "differ"}, "rates": {"about": "By transition-state theory, at kT/h over the highest in free energy of the top and the two sides, with no tunnelling, diffusion or count of equivalent paths. Where two fragments meet, a constant is per site, and is to be multiplied by both coverages. The adsorbate's atoms vibrate harmonically on a rigid slab, with imaginary modes and those under 50 cm⁻¹ raised to that, which understates the entropy of what is loosely bound.", "°C": [200, 300, 400], "forward": {"rev-vdW-DF2_zero_point_change_to_the_top_eV": -0.16, "rev-vdW-DF2_prefactor_over_the_top_at_300_°C_per_s": "8.4e+12", "log10_rate_constant_per_s": {"rev-vdW-DF2": [6.6, 7.8, 8.6], "r²SCAN+rVV10": [6.9, 8.0, 8.8], "optB88-vdW": [6.0, 7.3, 8.2], "RPBE": [5.5, 6.8, 7.8], "range": [1.4, 1.2, 1.0], "range_without_RPBE": [0.9, 0.7, 0.6]}}, "backward": {"rev-vdW-DF2_zero_point_change_to_the_top_eV": -0.03, "rev-vdW-DF2_prefactor_over_the_top_at_300_°C_per_s": "5.7e+12", "log10_rate_constant_per_s": {"rev-vdW-DF2": [5.4, 6.8, 7.7], "r²SCAN+rVV10": [4.5, 6.0, 7.0], "optB88-vdW": [5.1, 6.5, 7.4], "RPBE": [4.8, 6.2, 7.2], "range": [0.9, 0.8, 0.7], "range_without_RPBE": [0.9, 0.8, 0.7]}}}, "in_rev-vdW-DF2": {"apart": {"CHCCHC*": "C to 1 Al and 2 Ru; C to 1 Ru; C to 2 Al and 1 Ru (×2)", "CCHCC*": "C to 2 Al and 1 Ru (×2); C to 1 Ru; C to 1 Al and 2 Ru", "H*": "H to 2 Ru"}, "along_the_path": {"before": {"eV_against_the_top_on_the_structures_mesh": -0.66, "parting_C5–H6_Å": 1.1, "bonded": "C to 1 Al and 2 Ru (×2); C to 1 Ru; C to 2 Al and 1 Ru"}, "top": {"eV_against_the_top_on_the_structures_mesh": 0.0, "parting_C5–H6_Å": 1.56, "bonded": "C to 1 Al and 2 Ru (×2); C to 1 Ru; C to 1 Al and 1 Ru; H to 1 Ru"}, "after": {"eV_against_the_top_on_the_structures_mesh": -0.78, "parting_C5–H6_Å": 3.08, "bonded": "C to 1 Al and 2 Ru (×2); C to 1 Ru; C to 2 Al and 1 Ru; H to 2 Ru"}}, "at_the_top": {"bonds_to_the_slab_Å": {"C1–Ru(s)": [1.97, 1.97], "C1–Al(s)": [2.16], "C2–Ru(s)": [2.32], "C4–Ru(s)": [2.16], "C4–Al(s)": [2.27], "C5–Ru(s)": [1.98, 2.05], "C5–Al(s)": [2.15], "H6–Ru(s)": [1.71]}, "own_bonds_Å": {"C1–C2": 1.45, "C2–H3": 1.1, "C2–C4": 1.46, "C4–C5": 1.35}, "bader_charge_e": -1.79, "bader_charges_e": {"C1": -0.76, "C2": -0.06, "H3": 0.08, "C4": -0.43, "C5": -0.59, "H6": -0.02}, "work_function_eV": {"clean": 4.91, "with_it": 4.77}, "d_band_centre_of_the_bonded_atoms_when_clean_eV": -0.83, "largest_move_of_a_slab_atom_Å": 0.29, "wavenumbers_cm-1": "915i 256 282 298 329 380 442 463 529 538 637 752 893 1109 1218 1444 1688 3010", "structure_Å": "C1 0.00 0.00 1.28; C2 -0.16 -1.30 1.91; H3 -0.75 -1.38 2.83; C4 0.63 -2.47 1.53; C5 0.63 -3.81 1.32; H6 0.05 -5.15 1.86; Al(s) 1.46 -0.70 -0.15; Ru(s) -1.38 -0.67 0.04; Ru(s) 0.38 1.59 0.19; Al(s) -0.75 -3.10 -0.16; Ru(s) 2.07 -3.09 0.04; Ru(s) 0.38 -5.43 0.21"}}, "run_times": ["a search for a fragment's poses with the learned potential PET-MAD (70 atoms): 381 s on 16 vCPUs (AMD EPYC).", "a search for a step's saddles with the learned potential PET-MAD (70 atoms): 700 s on 16 vCPUs (AMD EPYC).", "rev-vdW-DF2 search for a saddle and its ends in our DFT code, with the learned potential PET-MAD choosing the steps, 2 runs (70 atoms): 319 to 783 s each on 16 vCPUs (AMD EPYC, Intel Xeon).", "rev-vdW-DF2 relaxation of a slab in our DFT code (64 atoms): 22 s on 16 vCPUs (AMD EPYC).", "rev-vdW-DF2 single point on a slab in our DFT code, with a search for lower electronic states, 3 runs (64 to 70 atoms): 40 to 566 s each on 16 vCPUs (AMD EPYC, Intel Xeon).", "r²SCAN+rVV10 single point on a slab in our DFT code, with a search for lower electronic states, 2 runs (64 to 70 atoms): 60 to 98 s each on 16 vCPUs (AMD EPYC).", "optB88-vdW single point on a slab in our DFT code, with a search for lower electronic states, 2 runs (64 to 70 atoms): 61 to 71 s each on 16 vCPUs (Intel Xeon).", "RPBE single point on a slab in our DFT code, with a search for lower electronic states, 2 runs (64 to 70 atoms): 20 to 22 s each on 16 vCPUs (AMD EPYC, Intel Xeon).", "searches for saddles and their ends with a learned potential, and not DFT (70 atoms): 17 s on one shared H100.", "rev-vdW-DF2 force constants of an adsorbate by finite differences in our DFT code (70 atoms): 555 s on 16 vCPUs (Intel Xeon)."]}